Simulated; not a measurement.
{"formula": "YBi2Cu2O4Se2", "space_group": "I4/mmm", "property": "surface energy and work function", "of": {"face": "(1 0 1)", "termination": "O, with Bi at 0.17 Å beneath it as cut"}, "method": {"name": "r²SCAN on a slab", "program": "dft", "known_error": "In our r²SCAN tests, work functions were 0.2 eV too low on average and up to 0.7 (37 faces of 16 crystals), and five elements' mean surface energies within 21% of measurement; compounds' are untested."}, "notes": ["The surface stress is rough: in our test on one face of a metal, it went from 0.8 to 1.9 N/m with the mesh and the thickness.", "Layers, chains or molecules can stay where the learned potential left them, with forces under the limit, so the outer atoms' moves are unsure.", "The cut breaks 4.1 Bi–O (2.23 Å), 4.1 Cu–Cu (2.73 Å), 4.1 Cu–Se (2.45 Å) and 4.1 Y–O (2.37 Å) bonds per nm², besides 8.2 Bi–Se (3.52 Å) contacts, for the two new faces together.", "The slab is bare and stoichiometric. A learned potential (PET-OMat) chose its cut and starting positions, from which r²SCAN relaxed it. A reconstruction may have been missed, and no other thickness was tried.", "The values leave out spin–orbit coupling."], "structure": {"cell": {"a": 3.865, "c": 24.869}, "sites": [["Y", "2a", 0, 0, 0], ["Bi", "4e", 0, 0, 0.3998], ["Cu", "4d", 0, 0.5, 0.25], ["O", "8g", 0, 0.5, 0.0555], ["Se", "4e", 0, 0, 0.1896]], "relaxed_in": "r²SCAN", "starting_structure": "a measured one from the Crystallography Open Database", "slab": {"atoms": 33, "thickness_A": 11.5, "surface_cell": {"a": 3.86, "b": 12.73, "gamma": 98.7}}}, "values": {"surface_energy_J_per_m2": 0.67, "work_function_eV": 4.91, "tensile_surface_stress_averaged_over_directions_N_per_m": 0.5, "outer_atoms_move_out_from_slab_middle_A": {"O": -0.04}}, "ground_state": {"method": "r²SCAN", "program": "dft", "energy_above_hull_meV_per_atom": 0, "magnetic_order": "none"}, "notes_on_the_results": {"notes": ["The remaining notes are on the crystal's structure and ground state.", "The ground state's Fermi level lies about 0.4 eV below a gap of about 0.5 eV, with 1 hole between them for every 11 atoms."]}, "run_times": {"this_property": ["The learned potential PET-OMat, first guess at the structure, which DFT may not use (11 atoms): 8 s on 4 vCPUs (AMD EPYC).", "The learned potential PET-OMat, screening and relaxations of candidate slabs, 3 runs (at most 112 atoms): from 27 s (1 face) to 8.7 min (14 faces) on 16 vCPUs, summing to 10 min.", "r²SCAN relaxation in a fixed cell, 3 runs (cell with vacuum): from 10 s (11 atoms, 100 k-points, 5 steps) to 87 s (44 atoms, 30 k-points, 6 steps) on 16 vCPUs (AMD EPYC), summing to 2.9 min.", "r²SCAN single point, 5 runs: from 27 s (11 atoms, 1,176 k-points) to 88 s (11 atoms, 1,232 k-points) on 16 vCPUs (AMD EPYC), summing to 4.9 min.", "r²SCAN single point (11 atoms, 196 k-points, cell with vacuum): 36 s on 4 vCPUs (AMD EPYC).", "Together these used 4.8 vCPU-hours.", "These runs were for 3 cuts of its faces together."]}}